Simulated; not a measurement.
{"formula": "BiCu2F6", "space_group": "C2/m", "property": "band gap", "method": {"name": "HSE06, without phonons or spin–orbit coupling", "program": "dft", "known_error": "In our tests HSE06 and r²SCAN disagreed on which magnets are half-metals, as on Co₂MnSi and Co₂FeSi, and we have no test of one spin's gap against measurement."}, "notes": ["HSE06 exaggerates a metal's splitting of the spins, and can make a half-metal of one that really has no such gap, or no moments.", "The calculation keeps the crystal's symmetry, so it could miss a gap that needs orbitals or charges to order, or atoms to pair.", "The remaining notes are on the crystal's structure and ground state.", "Without a U, r²SCAN can turn an insulating oxide or halide with moments into a metal.", "r²SCAN can give a metal moments that are too large, or that the real one lacks, and can choose the wrong order."], "caution": "The crystal's structure or ground state is in some doubt; see the notes after the results.", "values": {"band_gap_eV": 0.0, "gap_of_one_spin_eV": 4.9, "sizes_of_the_largest_moments_within_atomic_spheres_μB": {"Cu": 0.44}}, "structure": {"cell": {"a": 10.885, "b": 4.017, "c": 7.294, "beta": 126.56}, "sites": [["Bi", "2a", 0, 0, 0], ["Cu", "4i", 0.1805, 0, 0.6238], ["F", "4i", 0.0045, 0, 0.6906], ["F", "4i", 0.2648, 0, 0.3468], ["F", "4i", 0.3627, 0, 0.9454]], "relaxed_in": "r²SCAN", "starting_structure": "a calculated one from the Alexandria database"}, "ground_state": {"method": "r²SCAN", "program": "dft", "energy_above_hull_meV_per_atom": 100, "band_gap_eV": 0.0, "band_gap_with_spin_orbit_eV": 0.0, "magnetic_order": "ferromagnetic", "kind_of_order_is_decided_in_this_method": false}, "notes_on_the_results": {"notes": ["It is a half-metal in HSE06: the majority spin has a gap of 4.90 eV, with the Fermi level about 3.1 eV above the gap's lower edge.", "In r²SCAN it is a half-metal too.", "The remaining notes are on the crystal's structure and ground state.", "The magnetic order is undecided, since the lowest states are too close to rank with confidence."]}, "run_times": {"this_property": ["HSE06 single point with band energies, 2 runs (9 atoms, 135 k-points, bands at 12 k-points, spin-polarised): 5.8 to 9.2 min each on 16 vCPUs (AMD EPYC).", "PBEsol+U single point, 2 runs (9 atoms, 24 k-points, spin-polarised): 6 s each on 4 vCPUs (AMD EPYC).", "PBEsol+U search for the lowest filling of the orbitals (9 atoms, 24 k-points, spin-polarised, light settings): 4 s on 4 vCPUs (AMD EPYC).", "Together these used 4.0 vCPU-hours."]}}